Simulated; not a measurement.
{"formula": "AgInTeSe", "space_group": "I2_12_12_1", "property": "point defect", "of": {"defect": "Te vacancy"}, "method": {"name": "r²SCAN+rVV10 supercell at one k-point, searched from several starting structures in PBEsol, corrected for its size, and set against HSE06's band edges", "program": "VASP 6.6.1, with our DFT code for the band edges and the permittivity, and pydefect 0.10.1 for the correction", "known_error": "Seven anion vacancies' levels were 0.6 eV from measured ones on average; formation energies were 0.5 eV off for Schottky and Frenkel pairs, nearly all in halides, and a like calculation of neutral oxygen vacancies was 0.8 eV off."}, "notes": ["Charges from +2 to −2 were calculated, in a supercell of 48 atoms whose images lie 11.8 Å apart. There, at one mean-value k-point, away from Γ, VASP relaxed 13 defect structures with PBEsol, and then, with r²SCAN+rVV10, the best at each charge that the defect held. A relaxation stops, often at its first step in the second functional, once it is predicted to gain under 4 meV more in the first or 8 meV in the second, and that gain is counted. One that runs out of steps may have up to 50 meV left. The size correction (after Kumagai and Oba) uses a static permittivity taken as 10.6 to 11.0 by axis. In our DFT code's perturbation theory with r²SCAN a polar vibration is too near zero in frequency to fix the permittivity, and that vibration is taken as real and very soft. That functional gives this crystal a direct gap of only 0.49 eV, so the permittivity is a rough one, from a coarse k-mesh that avoids the points of high symmetry.", "The remaining notes are on the crystal's structure and ground state.", "r²SCAN+rVV10 puts Cu's and Ag's filled d levels too high, so such a compound's gap is typically 0.6 to 1.1 eV too narrow, and can close.", "With spin–orbit coupling a gap in r²SCAN+rVV10 is usually too narrow, so it needn't be nearer the real one than the gap without."], "caution": "Some of these results are doubtful; see the notes after them.", "values": {"host_band_gap_eV": 0.95, "stable_charges": null, "transition_levels": [{"charges": "+2/0", "above_valence_band_eV": 0.17, "below_conduction_band_eV": 0.78}, {"charges": "0/-1", "above_valence_band_eV": null, "below_conduction_band_eV": null}, {"charges": "-1/-2", "above_valence_band_eV": null, "below_conduction_band_eV": null}], "formation_energy_with_fermi_level_at_valence_band_top_eV": {"+2": 1.38, "0": 1.73, "-1": null, "-2": 3.5}, "formation_energy_with_fermi_level_in_mid_gap_eV": null, "growth_for_these_energies": {"favours_the_defect": "most", "chemical_potentials_from_elements_at_0_K_eV": {"Te": -0.24}, "in_equilibrium_with": ["the phases into which the crystal would decompose, in its place", "elemental Ag", "solid Ag₂Te from the Materials Project"]}, "opposite_growth": {"chemical_potentials_from_elements_at_0_K_eV": {"Te": 0.0}, "in_equilibrium_with": ["the phases into which the crystal would decompose, in its place", "elemental Te"], "adds_to_formation_energy_eV": 0.24}, "unpaired_electrons": {"+2": 0, "0": 0, "-1": 1, "-2": 0}}, "structure": {"cell": {"a": 6.239, "b": 6.37, "c": 12.242}, "sites": [["Ag", "4c", 0, 0.25, 0.1101], ["In", "4c", 0, 0.25, 0.6203], ["Te", "4a", 0.7618, 0, 0.25], ["Se", "4b", 0.25, 0.9871, 0]], "relaxed_in": "r²SCAN+rVV10", "starting_structure": "a calculated one from the Materials Project"}, "ground_state": {"method": "r²SCAN+rVV10", "program": "our DFT code", "energy_above_hull_meV_per_atom": 11, "magnetic_order": "none"}, "notes_on_the_results": {"notes": ["Aligned by the mean electrostatic potential, HSE06's valence-band top lies 0.31 eV below r²SCAN+rVV10's, and its conduction-band bottom 0.20 eV above r²SCAN+rVV10's, whose gap is 0.44 eV with the supercell's settings. These values leave out spin–orbit coupling, which narrows the ground state's gap by 0.13 eV. Unless it is said below, a deep level stays put while those edges move, so its depth changes by that edge's shift.", "The level (+2/0) takes more than one electron at once (negative U), and there the charge +1 lies 0.51 eV higher with its electron self-trapped (and its self-interaction taken out).", "At a charge of +2, its 2 nearest Ag (at first 2.77 Å away) move about 0.6 Å outwards, and its 2 nearest In (at first 2.78 Å away) move about 0.8 Å outwards. At a charge of 0, its 2 nearest Ag (at first 2.77 Å away) move about 0.5 Å outwards, and its 2 nearest In (at first 2.78 Å away) move about 0.65 Å inwards. At a charge of −2, one Ag atom nearby moves 1.1 Å towards the site, and then has 2 In at 2.77 to 3.27 Å, 2 Se at 2.87 to 3.07 Å, 1 Ag at 2.95 Å and 1 Te at 2.98 Å, while one other Ag atom moves 0.9 Å towards the site.", "These energies put the crystal 11 meV per atom above its competing phases of other formulas, which is within the functional's error, so it is taken as level with them, which narrows the chemical potentials' range or fixes them.", "The following capture's numbers are only for information, and aren't settled, since the energy of one of its two charges isn't. At a charge of −2 the defect can capture a hole from the valence-band top, which frees 0.63 eV. Its luminescence isn't settled, since with the atoms held the charge of −1 came out below its relaxed state, so these numbers are only for information. The relaxation is −0.33 eV within the cell, and −0.29 eV with the correction for its size, which would put the emission's peak at 0.92 eV. This capture is at the level (−1/−2), 0.63 eV above the valence-band top and 0.32 eV below the conduction-band bottom. That isn't among the levels above, since the state at a charge of −1 misses being stable by 0.25 eV where it comes nearest. In that state, with one unpaired electron and 50% of the atoms' spin on two In and one Se, its 2 nearest Ag (at first 2.77 Å away) move about 0.25 Å outwards, and its 2 nearest In (at first 2.78 Å away) move about 0.85 Å inwards.", "That near the valence-band top, and at so high a charge, (+2/0) may not lie in the gap at all, given the error of the correction for the cell's size.", "At a charge of −1 the search missed a lower structure, that of the next charge, so its energy and levels aren't settled. That charge may be the lowest in mid-gap, so the energy there isn't settled.", "These numbers aren't settled, and are only for information. The charges that came out stable are +2, 0 and −2. With the Fermi level at the valence-band top, the formation energy came out at 2.87 eV at a charge of −1. Counted from the valence-band top, the runs put the level (0/−2) at 0.88 eV. In mid-gap the formation energy came out at 1.73 eV.", "With the Fermi level at the valence-band top, the formation energy is 2.07 eV at a charge of +1. By these runs that charge is never stable.", "The level (+2/0) lies inside r²SCAN's own valence band, and would leave the gap if it moved with that edge to HSE06's. Only the nearest neighbours are listed, so longer bonds may be left out."]}, "run_times": {"this_property": ["Our DFT code, r²SCAN single point, 2 runs (8 atoms): 9 s (36 k-points) and 19 s (147 k-points) on 4 vCPUs (AMD EPYC).", "Our DFT code, r²SCAN single point with band energies, 3 runs (8 atoms): from 8 s (75 k-points, bands at 4 k-points) to 33 s (96 k-points, bands at 95 k-points) on 4 vCPUs, summing to 52 s.", "Our DFT code, HSE06 single point with band energies (8 atoms, 75 k-points, bands at 1 k-point): 1.7 min on 16 vCPUs (AMD EPYC).", "Our DFT code, HSE06 single point (8 atoms, 75 k-points): 45 s on 16 vCPUs (AMD EPYC).", "Our DFT code, r²SCAN DFPT permittivity and Born charges with their ground state (8 atoms, 32 k-points): 5.5 min on 4 vCPUs (AMD EPYC).", "Our DFT code, r²SCAN DFPT Γ-point phonons with their ground state (8 atoms, 32 k-points): 12 min on 4 vCPUs (AMD EPYC 9R45).", "pydefect, finite-size charge corrections, 20 runs: 2 to 3 s each on 4 vCPUs, summing to 44 s.", "Its runs, timed or not, include those on the perfect crystal, and any on an element, but not those behind its hull of competing phases."]}}